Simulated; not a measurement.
{"formula": "Ba3Si2As4", "space_group": "C2/c", "property": "surface energy and band edges", "of": {"face": "(0 0 1)", "termination": "Si, with As at 0.32 Å beneath it as cut"}, "method": {"name": "r²SCAN+rVV10 on a slab, with HSE06 for the band edges that are marked so", "program": "dft", "known_error": "In our tests on ten faces, ionisation energies were on average 0.4 eV off in HSE06 and 0.8 in r²SCAN, and up to 1.1 and 1.7 too low (MgO), and seven faces' affinities 0.3 and 0.4 eV off on average, and up to 0.9 and 1.2; the surface energy is untested."}, "notes": ["The cut breaks 7.2 Ba–As (3.26 to 3.54 Å) and 2.4 Si–As (2.42 Å) bonds per nm², for the two new faces together.", "The slab is bare and stoichiometric. A learned potential (PET-OMat) chose its cut and starting positions, from which r²SCAN+rVV10 relaxed it, with its middle held. A reconstruction may have been missed."], "caution": "The crystal's structure or ground state is in some doubt; see the notes after the results.", "structure": {"cell": {"a": 9.566, "b": 17.481, "c": 7.718, "beta": 122.58}, "sites": [["Ba", "4e", 0, 0.0565, 0.25], ["Ba", "4e", 0, 0.5659, 0.25], ["Ba", "4e", 0, 0.8097, 0.25], ["Si", "8f", 0.148, 0.3186, 0.3435], ["As", "8f", 0.2394, 0.4276, 0.2545], ["As", "8f", 0.2455, 0.198, 0.2945]], "relaxed_in": "r²SCAN+rVV10", "starting_structure": "a measured one from the Crystallography Open Database", "slab": {"atoms": 54, "thickness_A": 19.5, "surface_cell": {"a": 9.57, "b": 9.96, "gamma": 118.7}}}, "values": {"surface_energy_J_per_m2": 0.49, "ionisation_energy_eV": 3.92, "electron_affinity_eV": 2.93, "ionisation_energy_hse06_eV": 4.06, "electron_affinity_hse06_eV": 2.74, "gap_at_face_eV": 0.99, "tensile_surface_stress_averaged_over_directions_N_per_m": 0.5, "outer_atoms_move_out_from_slab_middle_A": {"Si": -0.63}}, "ground_state": {"method": "r²SCAN+rVV10", "program": "dft", "energy_above_hull_meV_per_atom": 0, "magnetic_order": "none"}, "notes_on_the_results": {"notes": ["The remaining notes are on the crystal's structure and ground state.", "At its size, the gap in r²SCAN+rVV10 is typically 20 to 40% too narrow, by our tests, and can be under half the real one."]}, "run_times": {"this_property": ["The learned potential PET-OMat, first guess at the structure, which DFT may not use (18 atoms): 11 s on 4 vCPUs (AMD EPYC).", "The learned potential PET-OMat, screening and relaxations of candidate slabs, 3 runs (at most 128 atoms): from 47 s (1 face) to 4.8 min (15 faces) on 16 vCPUs (Intel Xeon), summing to 7.0 min.", "r²SCAN+rVV10 relaxation in a fixed cell (36 atoms, 4 k-points, cell with vacuum, 4 steps): 35 s on 16 vCPUs (AMD EPYC).", "r²SCAN+rVV10 single point (36 atoms, 9 k-points, cell with vacuum): 46 s on 4 vCPUs (Intel Xeon 6975P-C).", "r²SCAN+rVV10 single point (18 atoms, 36 k-points): 11 s on 16 vCPUs (AMD EPYC).", "r²SCAN+rVV10 relaxation in a fixed cell, 5 runs (cell with vacuum): from 21 s (36 atoms, 4 k-points, 5 steps) to 44 s (54 atoms, 4 k-points, 6 steps) on 16 vCPUs (AMD EPYC), summing to 2.7 min.", "r²SCAN+rVV10 single point, 10 runs: from 10 s (18 atoms, 36 k-points) to 52 s (54 atoms, 16 k-points, cell with vacuum) on 16 vCPUs (AMD EPYC), summing to 3.5 min.", "r²SCAN+rVV10 single point with band energies, 4 runs: from 8 s (18 atoms, 36 k-points, bands at 1 k-point) to 96 s (54 atoms, 16 k-points, bands at 20 k-points, cell with vacuum) on 16 vCPUs (AMD EPYC), summing to 4.3 min.", "r²SCAN+rVV10 single point with band energies (18 atoms, 20 k-points, bands at 1 k-point): 15 s on 4 vCPUs (AMD EPYC).", "HSE06 single point with band energies (18 atoms, 36 k-points, bands at 4 k-points): 40 s on 32 vCPUs (AMD EPYC).", "HSE06 single point, 3 runs (36 atoms, cell with vacuum): from 59 s to 92 s (both of those: 4 k-points) on 16 vCPUs (AMD EPYC), summing to 3.8 min.", "Together these used 6.4 vCPU-hours.", "These runs were for 3 cuts of its faces together."]}}